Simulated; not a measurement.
{"formula": "BaGeOF4", "space_group": "Pbcm", "property": "point defect", "of": {"defect": "O vacancy"}, "method": {"name": "r²SCAN supercell at one k-point, searched from several starting structures in PBEsol, corrected for its size, and set against HSE06's band edges", "program": "VASP 6.6.1, with our DFT code for the band edges and the permittivity, and pydefect 0.10.1 for the correction", "known_error": "Seven anion vacancies' levels were 0.6 eV from measured ones on average; formation energies were 0.5 eV off for Schottky and Frenkel pairs, nearly all in halides, and a like calculation of neutral oxygen vacancies was 0.8 eV off."}, "notes": ["Charges from +2 to −2 were calculated, in a supercell of 112 atoms whose images lie 10.7 Å apart. There, at one mean-value k-point, away from Γ, VASP relaxed 14 defect structures with PBEsol, and then, with r²SCAN, the best at each charge that the defect held. A relaxation stops, often at its first step in the second functional, once it is predicted to gain under 4 meV more in the first or 8 meV in the second, and that gain is counted. One that runs out of steps may have up to 50 meV left. The size correction (after Kumagai and Oba) uses a static permittivity of 8.7 to 11.4 by axis.", "The remaining notes are on the crystal's structure and ground state.", "The gap of a halide in r²SCAN is typically 25 to 35% too narrow, by our tests."], "caution": "Some of these results are doubtful; see the notes after them.", "values": {"host_band_gap_eV": 6.28, "stable_charges": [2, 0, -2], "further_charges_may_be_stable": true, "transition_levels": [{"charges": "+2/0", "above_valence_band_eV": 2.74, "below_conduction_band_eV": 3.53}, {"charges": "0/-2", "above_valence_band_eV": 4.64, "below_conduction_band_eV": 1.63}], "formation_energy_with_fermi_level_at_valence_band_top_eV": {"+2": -3.8, "+1": -0.63, "0": 1.69, "-1": 6.5, "-2": 10.98}, "formation_energy_with_fermi_level_in_mid_gap_eV": 1.69, "growth_for_these_energies": {"favours_the_defect": "most", "chemical_potentials_from_elements_at_0_K_eV": {"O": -2.84}, "in_equilibrium_with": ["elemental Ge", "solid BaF₂ from the Materials Project", "solid BaGeF₆ from the Materials Project"]}, "opposite_growth": {"chemical_potentials_from_elements_at_0_K_eV": {"O": -1.1}, "in_equilibrium_with": ["O₂ gas at 1000 K and 1 bar"], "adds_to_formation_energy_eV": 1.74}, "capture_of_a_carrier": {"charge_before": 1, "captures": "hole", "zero_phonon_line_eV": 3.16, "relaxation_energy_eV": 2.5, "mean_phonon_energy_meV": 39, "huang_rhys_factor": 63.4, "classical_barrier_to_nonradiative_capture_eV": 0.04, "emission_peak_if_radiative_eV": null, "emission_width_at_300_K_eV": null}}, "structure": {"cell": {"a": 5.304, "b": 13.34, "c": 5.34}, "sites": [["Ba", "4d", 0.2362, 0.1008, 0.25], ["Ge", "4d", 0.1994, 0.8234, 0.25], ["O", "4c", 0.941, 0.25, 0], ["F", "4d", 0.0809, 0.4093, 0.25], ["F", "4d", 0.4902, 0.2689, 0.25], ["F", "8e", 0.321, 0.5837, 0.517]], "relaxed_in": "r²SCAN", "starting_structure": "a guess, made by putting other elements into another crystal's structure, and relaxing or resizing it with learned potentials"}, "ground_state": {"method": "r²SCAN", "program": "our DFT code", "energy_above_hull_meV_per_atom": 0, "magnetic_order": "none"}, "notes_on_the_results": {"notes": ["Aligned by the mean electrostatic potential, HSE06's valence-band top lies 0.88 eV below r²SCAN's, and its conduction-band bottom 0.40 eV above r²SCAN's, whose gap is 5.00 eV with the supercell's settings. Unless it is said below, a deep level stays put while those edges move, so its depth changes by that edge's shift.", "The level (+2/0) takes more than one electron at once (negative U), and there the charge +1 lies 0.42 eV higher. The level (0/−2) takes more than one electron at once (negative U), and there the charge −1 lies 0.17 eV higher.", "At a charge of +2, one F atom nearby moves 1.1 Å towards the site, and then has 1 Ge at 1.79 Å, while one other F atom moves 1.1 Å towards the site. At a charge of 0, its 2 nearest Ge (at first 1.81 Å away) move about 0.25 Å inwards. At a charge of −2, its 2 nearest Ge (at first 1.81 Å away) move about 0.1 Å inwards.", "At a charge of +1 the defect can capture a hole from the valence-band top, which frees 3.16 eV. The atoms then move, by 8.7 amu^½ Å in mass-weighted distance, and give 2.50 eV to phonons, so the emission peaks at 0.67 eV. Of that relaxation, 0.42 eV is the correction for the cell's size, mostly for the ions' polarisation beyond it. The motion and its forces are only those within the cell. By the forces that set off that motion, the phonons' mean energy is 39 meV, and so the Huang–Rhys factor is 63. That makes the band 0.74 eV wide at half its height in the cold, and 0.92 eV at 300 K. The two states' parabolas cross 0.04 eV up, which is the classical barrier to capture without light. Any error in HSE06's gap passes into these energies. This capture is at the level (+2/+1), 3.16 eV above the valence-band top and 3.12 eV below the conduction-band bottom. That isn't among the levels above, since the state at a charge of +1 misses being stable by 0.42 eV where it comes nearest. In that state, with one unpaired electron and 59% of the atoms' spin on two Ge and two O, its 2 nearest Ge (at first 1.81 Å away) move about 0.05 Å outwards. Stiff modes rule the phonons' mean energy, so the Huang–Rhys factor is a lower bound. By these energies so much of what the capture frees goes to phonons that it would hardly give light, so its peak and width are only for information. The hole is taken from its band's edge, though by this method it first traps itself in this crystal, by 1.08 eV, which would lower the zero-phonon line by as much. In our tests in GaN, this method's emission peaks were 0.15 to 0.9 eV too low.", "With the Fermi level at the valence-band top, F on O's site and a distant vacancy of F together cost 1.4 eV less, so there this vacancy may turn into such a pair.", "F₂ and O₂ are taken as no richer than at 1000 K and 1 bar, and all else is at 0 K. With the Fermi level less than 1.90 eV above the valence-band top, or less than 0.79 eV below the conduction-band bottom, its energy is below zero, so it would form until it had pushed the Fermi level back.", "Only the nearest neighbours are listed, so longer bonds may be left out. HSE06 often makes so wide a gap too narrow, by a few tenths of an eV or, in the widest, by over 2 eV, so levels may lie further from one edge or both than is given, and one just inside the true gap may be missed. The edges' error also passes into the formation energies of charged states, and of those with a shallow or localised carrier."]}, "run_times": {"this_property": ["Our DFT code, r²SCAN single point (28 atoms, 36 k-points): 16 s on 4 vCPUs (AMD EPYC).", "Our DFT code, HSE06 single point with band energies (28 atoms, 18 k-points, bands at 2 k-points): 96 s on 16 vCPUs (Intel Xeon).", "Our DFT code, r²SCAN single point with band energies (28 atoms, 64 k-points, bands at 4 k-points): 31 s on 4 vCPUs (AMD EPYC).", "Our DFT code, r²SCAN DFPT Γ-point phonons, permittivity and Born charges with their ground state (28 atoms, 36 k-points, further k-points of its own for the field's response): 82 s on 16 vCPUs (Intel Xeon).", "pydefect, finite-size charge corrections, 16 runs: 2 to 3 s each on 4 vCPUs (AMD EPYC), summing to 35 s.", "Its runs, timed or not, include those on the perfect crystal, and any on an element, but not those behind its hull of competing phases."]}}